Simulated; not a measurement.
{"formula": "Mg2SeS", "space_group": "I-42d", "property": "electronic permittivity and Born charges", "method": {"name": "HSE06 perturbation theory, with the ions held, on the structure from r²SCAN", "program": "dft", "known_error": "In our tests of HSE06 on 19 crystals without moments, the electronic permittivity was typically 2% from the measured one, and at worst 35% too low."}, "notes": ["Those differ slightly, which adds to the error of any difference between the runs, and can by itself fail a check.", "The indices and the reflectance, at normal incidence, hold well below the gap and above the vibrations, and the polarisability is by Clausius and Mossotti's relation. A single permittivity is a mean over directions, and the single index and the reflectance follow from the mean electronic permittivity. The principal indices are listed lowest first, and the birefringence is their spread.", "Tensors have x along a and y in the plane of a and b, and a Born tensor is that of the atom at its site's listed position, with a row for each direction of the field.", "The structure's stability wasn't tested in HSE06.", "The remaining notes are on the crystal's structure and ground state.", "The gap in r²SCAN is typically 20 to 30% too narrow, by our tests."], "caution": "Some of these results are doubtful; see the notes after them.", "structure": {"cell": {"a": 5.806, "c": 11.587}, "sites": [["Mg", "8d", 0.266, 0.25, 0.125], ["Se", "4a", 0, 0, 0], ["S", "4b", 0, 0, 0.5]], "relaxed_in": "r²SCAN", "starting_structure": "a calculated one from the Alexandria database"}, "values": {"electronic_permittivity": 3.98, "refractive_index": 2.0, "principal_refractive_indices": [1.996, 1.996, 1.997], "birefringence": 0.001, "reflectance_below_the_gap": 0.111, "electronic_polarisability_Å3_per_formula_unit": 11.6, "electronic_permittivity_tensor": [[3.98, 0, 0], [0, 3.98, 0], [0, 0, 3.99]], "born_charges_e": [{"site": "Mg", "mean": 1.91, "tensor": [[1.92, 0, 0], [0, 1.9, 0.03], [0, 0.04, 1.9]]}, {"site": "Se", "mean": -1.82, "tensor": [[-1.83, 0.02, 0], [-0.02, -1.83, 0], [0, 0, -1.81]]}, {"site": "S", "mean": -1.99, "tensor": [[-1.99, -0.02, 0], [0.02, -1.99, 0], [0, 0, -2.0]]}]}, "ground_state": {"method": "r²SCAN", "program": "dft", "energy_above_hull_meV_per_atom": 22, "magnetic_order": "none"}, "notes_on_the_results": {"notes": ["The field's k-mesh was a little too coarse. So HSE06's response is corrected by two thirds of the change that r²SCAN shows from that mesh to a converged one, since HSE06's electronic permittivity changed by about that share in our tests. Uncorrected, the mean electronic permittivity is 3.91."]}, "run_times": {"this_property": ["HSE06 single point (8 atoms, 16 k-points): 9 s on 16 vCPUs (AMD EPYC).", "HSE06 DFPT permittivity and Born charges with their ground state (8 atoms, 16 k-points): 4.0 min on 16 vCPUs (AMD EPYC).", "r²SCAN DFPT permittivity and Born charges with their ground state (8 atoms, 16 k-points): 42 s on 4 vCPUs (AMD EPYC).", "r²SCAN DFPT permittivity and Born charges with their ground state (8 atoms, 75 k-points, further k-points of its own for the field's response): 45 s on 4 vCPUs (AMD EPYC).", "Together these used 72 vCPU-minutes."]}}